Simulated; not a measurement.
{"formula": "CaNiPt3B", "space_group": "Cmmm", "property": "relaxed structure and formation energy", "method": {"name": "r²SCAN", "program": "our DFT code", "known_error": "On magnetic metals in our tests, it missed measured formation enthalpies by 0.08 eV per atom and volumes by 2% on average. Its competing phases and elements may have used any of our builds. Put on one zero, their energies agreed within 0.13 meV per atom in nine of ten, but about one magnetic run in fifty ended in another state."}, "notes": ["A learned potential took the relaxation's first steps, and DFT finished it. No distortion of lower symmetry was looked for, except any that an order of spins or orbitals brings, so the crystal may be unstable against one.", "The values with spin–orbit coupling rest on a further run, with no atom moved and the spins started along c. All the others leave it out. In our tests on six compounds, our DFT code and VASP differed by 0.01 eV per atom on average in the coupling's effect on the formation energy.", "The hull is built from a list of measured and predicted phases of these elements, in the same method. Most of those were relaxed by a learned potential and then loosely by DFT, which in a few left the potential's cell as it was.", "In our tests the cohesive energies of 22 transition metals missed by 0.4 eV per atom on average, and a compound carries its elements' errors in proportion.", "The states at the Fermi level are averaged over about 0.1 eV.", "A label such as Ca1 counts that element's sites, in the structure's order.", "Our list of phases has no other structure of this formula, so none was compared.", "r²SCAN can give a metal moments that are too large, or that the real one lacks, and can choose the wrong order."], "values": {"formation_energy_eV_per_atom": -0.635, "energy_above_hull_meV_per_atom": 64, "cohesive_energy_eV_per_atom": 5.63, "band_gap_eV": 0.0, "states_at_fermi_level_per_eV_per_atom": 0.47, "unenhanced_sommerfeld_coefficient_mJ_per_K2_per_mol_of_atoms": 1.1, "density_g_per_cm3": 12.51, "volume_Å3_per_atom": 15.38, "magnetic_order": "antiferromagnetic", "kind_of_order_is_decided_in_this_method": true, "net_moment_μB_per_formula_unit": 0.0, "formation_energy_with_spin_orbit_eV_per_atom": -0.617, "band_gap_with_spin_orbit_eV": 0.0, "states_at_fermi_level_with_spin_orbit_per_eV_per_atom": 0.47, "dimensions_of_bonding": 3, "is_polar": false, "nearest_neighbours_Å": {"Pt–B": 2.17, "Ni–Pt": 2.57, "Ca–Ni": 3.1, "Ca–Pt": 3.1}, "neighbours": {"Ca1": "6 Ni (4 at 3.10 and 2 at 3.26 Å), 12 Pt (8 at 3.40 and 4 at 3.46 Å) and 2 Ca at 3.58 Å", "Ca2": "12 Pt (4 at 3.10 and 8 at 3.13 Å), 6 B (2 at 3.11 and 4 at 3.17 Å) and 2 Ca at 3.58 Å", "Ni": "6 Pt (2 at 2.57 and 4 at 2.61 Å), 1 Ni at 2.92 Å and 3 Ca (2 at 3.10 and 1 at 3.26 Å)", "Pt1": "2 B at 2.17 Å (96° apart), 2 Ni at 2.57 Å, 5 Pt (4 at 2.73 and 1 at 2.92 Å) and 4 Ca (2 at 3.10 and 2 at 3.46 Å)", "Pt2": "2 B at 2.19 Å (91° apart), 2 Ni at 2.61 Å, 4 Pt at 2.73 Å and 4 Ca (2 at 3.13 and 2 at 3.40 Å) [1 more Pt at 3.08 Å]", "B": "6 Pt (2 at 2.17 and 4 at 2.19 Å) and 3 Ca (1 at 3.11 and 2 at 3.17 Å)"}, "lowest_mixture_of_other_formulas": [{"formula": "CaPt6B2", "space_group": "P6/mmm", "share_of_atoms": 0.333, "formation_energy_eV_per_atom": -0.641, "structure_is_by_analogy": true}, {"formula": "Ni3B", "space_group": "Pnma", "share_of_atoms": 0.222, "formation_energy_eV_per_atom": -0.241, "structure_is_from": "the Materials Project"}, {"formula": "CaPt2", "space_group": "Fd-3m", "share_of_atoms": 0.222, "formation_energy_eV_per_atom": -1.024, "structure_is_from": "the Materials Project"}, {"formula": "Ca3Pt7B2", "space_group": "R-3m", "share_of_atoms": 0.222, "formation_energy_eV_per_atom": -0.917, "structure_is_by_analogy": true}], "energy_above_that_mixture_meV_per_atom": 64}, "structure": {"cell": {"a": 5.465, "b": 9.437, "c": 7.155}, "sites": [["Ca", "2a", 0, 0, 0], ["Ca", "2d", 0, 0, 0.5], ["Ni", "4i", 0, 0.3454, 0], ["Pt", "4l", 0, 0.5, 0.2961], ["Pt", "8m", 0.25, 0.25, 0.2851], ["B", "4j", 0, 0.3291, 0.5]], "relaxed_in": "r²SCAN", "before_relaxation": {"source": "a calculated one from the Open Quantum Materials Database", "space_group": "P6/mmm", "cell": {"a": 5.475, "c": 7.262}, "sites": [["Ca", "1a", 0, 0, 0], ["Ca", "1b", 0, 0, 0.5], ["Ni", "2c", "1/3", "2/3", 0], ["Pt", "6i", 0.5, 0, 0.2891], ["B", "2d", "1/3", "2/3", 0.5]]}}, "notes_on_the_results": {"notes": ["The crystal's relaxation began in space group P6/mmm with 12 atoms in the primitive cell, and didn't keep that symmetry.", "The formation energy is relative to fcc Ca, ferromagnetic fcc Ni, fcc Pt and α-rhombohedral B."]}, "run_times": {"relaxation_and_ground_state": ["The learned potential PET-OMat, first guess at the structure, which DFT may not use (12 atoms): 10 s on 4 vCPUs (AMD EPYC).", "Our DFT code, r²SCAN single point, 5 runs (12 atoms): from 10 s (294 k-points, light settings) to 40 s (294 k-points, spin-polarised, light settings) on 4 vCPUs, summing to 1.8 min.", "Our DFT code, r²SCAN single point, 12 runs (spin-polarised): from 9 s (12 atoms, 8×8×8 k-mesh, light settings) to 2.5 min (48 atoms, 128 k-points, light settings) on 16 vCPUs, summing to 7.5 min.", "Our DFT code, r²SCAN relaxation, 5 runs (spin-polarised): from 11 s (12 atoms, 245 k-points, 4 steps) to 1.7 min (24 atoms, 350 k-points, 5 steps) on 16 vCPUs (AMD EPYC), summing to 4.2 min.", "Our DFT code, r²SCAN single point with band energies (24 atoms, 350 k-points, bands at 138 k-points, spin-polarised): 2.5 min on 16 vCPUs (AMD EPYC).", "Our DFT code, r²SCAN single point with density of states (24 atoms, 64 k-points, 512-point k-mesh for the density of states, spin-polarised): 67 s on 16 vCPUs (AMD EPYC).", "Our DFT code, r²SCAN+SOC single point with density of states (24 atoms, 64 k-points, 512-point k-mesh for the density of states): 3.2 min on 16 vCPUs (AMD EPYC).", "Together these used 5.0 vCPU-hours."]}}